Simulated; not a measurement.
{"film": "amorphous Ga₂O₃", "defect": "one added H", "method": "Plane-wave PAW DFT in VASP 6.6.1, with the potentials In_d, Ga_d_GW, Zn, O and H, at 450 eV, in a periodic amorphous cell of about 72 metal atoms, made self-consistent at the one k-point (¼, ¼, ¼). Each run begins with a rough one in PBEsol, which in a charged cell gives a BRMIX warning, as it starts from neutral atoms. Every run is a single point at a structure that r²SCAN relaxed in our DFT code, in a cell that a learned potential had quenched. A defect's structure is a minimum from a search about one site. It needn't be the lowest there, nor its charge the stable one. The cell has one defect for about 100 O, and a uniform background cancels any charge. Its O are matched to the perfect film's by the least movement, which also names any vacant site, and a distance from the defect is from the nearest of that site and its H. r²SCAN and LAK are meta-GGAs, and HSE06 is a screened hybrid. A shift is a core electron's binding energy, as XPS sees it, less its element's mean in the perfect cell. An initial-state shift has no hole, and is that of the depth of r²SCAN's 1s level, for the metals too. A shift with the hole comes from the cost in total energy of taking an electron from one atom's O 1s, In 3d, Ga 2p or Zn 2p shell and out of the cell, while the valence electrons relax, without spin, and the atoms and the other core electrons are held. That cost less the 1s level's depth is set against its mean over eight O, or two atoms of that metal, drawn at random from the perfect cell, and the difference is added to the initial-state shift. A defect's cell is aligned with the perfect one on the levels of the half of the atoms that lie furthest from the defect. The atoms described are any hydroxyl's O, the nearest metal to any H on metal and, where electrons are trapped, the nearby metal or pair of metals whose spheres gain most s electrons in r²SCAN. Beside an H, those must also match the metals that hold the electrons in our DFT code. If that leaves no O or no metal, the most changed one is added, which is that within 4 Å whose 1s level the defect moves most, up or down. In, Ga and Zn count as bonded to O within 2.65, 2.35 and 2.5 Å, and to H within 2.45, 2.2 and 2.25, and H to O within 1.3.", "film's_making": "The film is modelled by 8 cubic, periodic and stoichiometric cells of 180 atoms, with no surface and no hydrogen of their own. A learned potential cooled each from a melt, at 10 K/ps from 1,900 to 700 K, at no pressure. r²SCAN relaxed the cells to zero pressure, though a cube keeps a shear stress of about 1 GPa, and aged them: it put a vacancy (neutral, and +2) or a proton at each O, or a hydride beside each metal atom, relaxed, undid that and relaxed again, and kept any form that was over 0.04 eV lower with no O–O or metal–metal bond. A wider search can still find lower ones. A sputtered or ALD film isn't made so, and its structure may differ.", "known_errors": "An initial-state shift can have the wrong sign beside a defect: in our first 450 or so defects, r²SCAN's hole added 0.4 to 1.0 eV at a hydroxyl, and took 0.3 to 1.0 eV from a metal with trapped electrons, 0.2 ± 0.1 from a hydride's metal and 0.1 ± 0.2 from an O beside a vacancy. Beside a charged defect that was alone, with no free carriers, the shifts would be roughly 0.2 eV higher for each positive charge and lower for each negative one, which can be 100% of them, and that isn't added. The few drawn atoms leave the zero of the shifts with a hole unsure by about 0.04 eV, or 8% of a shift of 0.5 eV. In five defects' cells, a cutoff of 600 eV or four k-points moved r²SCAN's shifts by at most 0.01 eV, or 2% of their mean size. Between gases, such shifts were within about 5% of those of PySCF with all electrons, though each metal had only two or three gases. No larger cell was tried, and no second code has repeated a film.", "lab_check": "Against hydroxyls' measured O 1s shifts in eight crystalline hydroxides and oxyhydroxides, r²SCAN's were 14% (0.16 eV) off on average, mostly too small, which passes our bar of 25%. LAK's and HSE06's were 12% off. In amorphous InGaZnO₄, ZnGa₂O₄ and ZnAl₂O₄, seven separations of O 1s from a metal's line, less the same in that metal's own oxide, were 92% (0.23 eV) off in r²SCAN, which misses that bar, though the sources themselves scatter by 0.1 to 0.3 eV. The shifts of metal–metal bonds in GaSe and InSe had the right sign and were 33% too small, but are too few for a test. No shift at a vacancy or a hydride was checked.", "series": "XPS shifts: added H atoms in amorphous Ga₂O₃", "cell": {"name": "cell 4, site 168, from a search of the whole cell", "atoms_with_no_defect": "Ga72 O108", "side_Å": 12.82, "film's_density_g/cm³": 5.26}, "charge": "−1", "hydrogen_is": "a hydroxyl", "atoms_within_4_Å_of_the_defect_or_described_below,_by_their_numbers_in_this_cell,_xyz_in_Å": "H 180: 0.00 0.00 0.00; O 113: 0.62 0.51 0.54; O 73: -2.10 0.10 -0.69; Ga 36: 2.12 0.99 -0.53; O 101: 2.26 -0.83 -0.94; Ga 48: 0.06 2.22 1.38; O 168: 0.35 -2.68 -0.73; Ga 42: -2.56 0.03 1.21; Ga 25: -1.69 1.69 -1.54; O 94: 1.18 1.65 -2.01; O 90: -1.88 -1.73 1.39; O 166: -1.56 1.36 2.06; O 99: -0.77 2.81 -0.29; Ga 68: 1.93 -2.17 0.46; O 103: 1.01 -1.79 2.16; Ga 33: -1.33 -2.85 0.00; O 167: 1.41 1.58 2.65; Ga 47: 1.32 -0.23 3.12; O 117: 1.76 2.91 0.17; O 141: -1.08 1.24 -3.23; Ga 32: 0.73 3.38 -1.45; O 173: -2.51 -2.47 -1.62; Ga 7: -3.38 -0.85 -1.73; Ga 41: -4.96 0.13 1.49", "about_this_form": ["Unlike most, this form came from a search of the whole cell, and its H lies within 3.5 Å of the site.", "Its H is bonded as at charge +1, and metals nearby trap the two further electrons. Except in Ga-rich films with no In, such forms nearly always lie over their site's form at +1 in HSE06, even with the Fermi level at the conduction edge."], "atoms": [{"line": "O 1s of atom 113", "is": "a hydroxyl's O", "neighbours_(and_how_many_O_each_metal_has)": "Ga at 1.91 Å (5 O), Ga at 1.98 Å (6 O); H at 0.968 Å", "from_the_defect_Å": 0.97, "in_the_perfect_film": "Ga at 1.88 Å (5 O), Ga at 1.92 Å (4 O), Ga at 1.99 Å (6 O)", "moved_from_there_Å": 0.19, "initial-state_shift_in_r²SCAN_eV": 0.54, "of_which_the_change_from_the_perfect_film_eV": 0.87, "shift_with_the_hole_eV": {"r²SCAN": 1.25, "LAK": 1.36, "HSE06": 1.25}}, {"line": "Ga 2p of atom 42", "is": "a metal with a share of the trapped electrons", "neighbours": "O at 1.88, 1.89 and 1.95 Å; nearest metal Ga at 2.41 Å", "from_the_defect_Å": 2.83, "in_the_perfect_film": "O at 1.82, 1.83, 1.87 and 1.92 Å; nearest metal Ga at 2.81 Å", "moved_from_there_Å": 1.21, "s_electrons_gained_in_r²SCAN": 0.11, "initial-state_shift_in_r²SCAN_eV": 0.07, "of_which_the_change_from_the_perfect_film_eV": -0.13, "shift_with_the_hole_eV": {"r²SCAN": -0.24, "LAK": -0.32, "HSE06": -0.27}}, {"line": "Ga 2p of atom 41", "is": "a metal with a share of the trapped electrons", "neighbours": "O at 1.85, 1.89 and 1.92 Å; nearest metal Ga at 2.41 Å", "from_the_defect_Å": 5.18, "in_the_perfect_film": "O at 1.77, 1.85, 1.86 and 1.87 Å; nearest metal Ga at 2.90 Å", "moved_from_there_Å": 0.61, "s_electrons_gained_in_r²SCAN": 0.09, "initial-state_shift_in_r²SCAN_eV": -0.04, "of_which_the_change_from_the_perfect_film_eV": 0.04, "shift_with_the_hole_eV": {"r²SCAN": -0.37, "LAK": -0.43, "HSE06": -0.41}}], "other_atoms_within_4_Å": {"columns": "the atom (and its neighbours), its distance from the defect in Å, its initial-state shift in r²SCAN, and the change in that from the perfect film, in eV", "rows": ["O 73 (Ga3) 2.21 0.49 0.07", "Ga 36 (5 O) 2.40 0.19 0.07", "O 101 (Ga3) 2.59 -0.24 -0.22", "Ga 48 (6 O) 2.61 -0.32 0.18", "O 168 (Ga3) 2.79 -0.01 0.02", "Ga 25 (4 O) 2.84 0.50 0.27", "O 94 (Ga3) 2.85 0.04 -0.05", "O 90 (Ga3) 2.91 0.07 -0.31", "O 166 (Ga3) 2.92 -0.16 0.20", "O 99 (Ga4) 2.93 0.23 0.20", "Ga 68 (5 O) 2.94 0.08 -0.23", "O 103 (Ga3) 2.98 -0.16 -0.18", "Ga 33 (4 O) 3.15 0.12 0.10", "O 167 (Ga3) 3.39 0.02 -0.01", "Ga 47 (4 O) 3.40 0.15 -0.11", "O 117 (Ga4) 3.41 0.28 -0.02", "O 141 (Ga3) 3.63 0.12 0.09", "Ga 32 (5 O) 3.75 0.33 0.11", "O 173 (Ga4) 3.88 0.46 0.05", "Ga 7 (4 O) 3.89 0.21 0.10"]}, "initial-state_shifts_in_r²SCAN_of_the_cell's_107_O_other_than_a_hydroxyl's": {"mean_change_from_the_perfect_film_of_the_12_within_4_Å_eV": -0.01, "greatest_eV": {"here": 0.87, "at_the_same_sites_in_the_perfect_film": 0.87}, "number_over_+0.8_eV": {"here": 2, "at_the_same_sites_in_the_perfect_film": 2}}, "rough_addition_to_the_shifts_beside_the_defect_if_it_were_alone,_with_no_background_or_free_carriers,_as_a_point_charge_in_the_film's_calculated_static_permittivity_eV": -0.24, "mean_seconds_for_one_hole_on_16_vCPUs,_with_the_last_two_starting_from_r²SCAN's_orbitals": {"the start in PBEsol": 322, "r²SCAN": 408, "LAK": 418, "HSE06": 2728}, "run_times": ["r²SCAN ground state, with core levels and field gradients, in VASP, 2 runs (180 to 181 atoms): 483 to 709 s each on 16 vCPUs (AMD EPYC, Intel Xeon).", "single points with a core hole in r²SCAN, then LAK, then HSE06, in VASP, 3 runs (181 atoms): 3,505 to 4,331 s each on 16 vCPUs (AMD EPYC).", "LAK ground state, with core levels and field gradients, in VASP (181 atoms): 668 s on 16 vCPUs (AMD EPYC).", "HSE06 ground state, with core levels and field gradients, in VASP (181 atoms): 3,178 s on 16 vCPUs (AMD EPYC)."]}